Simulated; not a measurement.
{"formula": "K2PbCr2O8", "space_group": "R-3m", "property": "Seebeck coefficient against doping and temperature", "of": {"carriers": "holes"}, "method": {"name": "Boltzmann equation at a constant relaxation time, on r²SCAN's bands with spin–orbit coupling", "program": "The DFT code and BoltzTraP2 26.3.1", "known_error": "In our only tests with gaps over 1 eV in r²SCAN, on three oxides and TiCoSb, whose gaps reach 2.2 eV, it fell short of all 14 measured coefficients, typically by a third."}, "notes": ["BoltzTraP2 interpolated the bands from 126 k-points that symmetry leaves distinct, and misses further points near the edges by about 1 meV.", "Each mass is that of one parabolic band with as many holes and the same conductivity or Seebeck coefficient.", "The values without an axis are for grains of all orientations side by side.", "While one sign of carrier conducts, the coefficient depends on how the relaxation time changes with energy, and not on its length. The second set of values has scattering in proportion to the density of states, which in doped crystals missed measurements by more, nearly always falling short, and sometimes had the wrong sign.", "Doping only moves the Fermi level in the static crystal's bands, which is crude at 10²¹ per cm³. Phonon drag and polarons are left out, and whether the crystal can be so doped or so heated isn't calculated.", "The remaining notes are on the crystal's structure and ground state.", "In a chromate or an alkali metal's vanadate, the gap in r²SCAN can be too wide, as four were by 15 to 23% in our tests.", "With spin–orbit coupling a gap in r²SCAN is usually too narrow, so it needn't be nearer the real one than the gap without."], "caution": "Some of these results are doubtful; see the notes after them.", "values": {"net_doping_per_cm3": [1e+18, 1e+19, 1e+20, 1e+21], "seebeck_coefficient_microvolt_per_K": {"300 K": [789, 590, 392, 191], "600 K": [819, 621, 422, 220], "900 K": [833, 634, 436, 234]}, "seebeck_coefficient_with_scattering_by_density_of_states_microvolt_per_K": {"300 K": [810, 612, 414, 224], "600 K": [876, 678, 479, 280], "900 K": [880, 682, 483, 280]}, "seebeck_coefficient_by_axis_microvolt_per_K": {"a": {"300 K": [775, 577, 378, 177], "600 K": [809, 611, 412, 211], "900 K": [829, 631, 433, 232]}, "c": {"300 K": [816, 618, 419, 217], "600 K": [835, 636, 437, 234], "900 K": [837, 639, 440, 236]}}, "conductivity_over_relaxation_time_1e18_per_ohm_m_s": {"300 K": [0.0047, 0.047, 0.47, 4.5], "600 K": [0.004, 0.04, 0.4, 3.8], "900 K": [0.0035, 0.035, 0.35, 3.4]}, "conductivity_over_relaxation_time_by_axis_1e18_per_ohm_m_s": {"a": {"300 K": [0.0047, 0.047, 0.47, 4.4], "600 K": [0.0036, 0.036, 0.36, 3.4], "900 K": [0.0031, 0.031, 0.3, 2.9]}, "c": {"300 K": [0.0047, 0.047, 0.48, 4.9], "600 K": [0.0048, 0.048, 0.48, 4.8], "900 K": [0.0044, 0.044, 0.44, 4.3]}}, "fermi_level_below_the_valence_band_top_eV": {"300 K": [-0.19, -0.13, -0.07, 0.0], "600 K": [-0.41, -0.29, -0.17, -0.04], "900 K": [-0.64, -0.46, -0.28, -0.09]}, "conductivity_mass_in_electron_masses": {"300 K": [6.0, 6.0, 6.0, 6.2], "600 K": [7.1, 7.1, 7.1, 7.3], "900 K": [8.0, 8.0, 8.1, 8.3]}, "seebeck_mass_in_electron_masses": {"300 K": [9.9, 9.8, 9.8, 8.9], "600 K": [6.2, 6.2, 6.2, 5.7], "900 K": [4.6, 4.6, 4.6, 4.3]}, "highest_power_factor_over_relaxation_time_1e10_W_per_m_K2_s": {"300 K": 17, "600 K": 19, "900 K": 18}, "doping_at_that_power_factor_per_cm3": {"300 K": 1e+21, "600 K": 1e+21, "900 K": 1e+21}, "seebeck_coefficient_at_that_power_factor_microvolt_per_K": {"300 K": 191, "600 K": 220, "900 K": 234}, "gap_of_these_bands_eV": 2.48}, "structure": {"cell": {"a": 5.693, "c": 20.885}, "sites": [["K", "6c", 0, 0, 0.1983], ["Pb", "3a", 0, 0, 0], ["Cr", "6c", 0, 0, 0.4006], ["O", "6c", 0, 0, 0.3231], ["O", "18h", 0.1584, 0.8416, 0.5739]], "relaxed_in": "r²SCAN", "starting_structure": "a calculated one from the Materials Cloud three-dimensional crystals database, as copied in the data set Massive Atomic Diversity"}, "ground_state": {"method": "r²SCAN", "program": "dft", "energy_above_hull_meV_per_atom": 0, "magnetic_order": "none"}, "notes_on_the_results": {"notes": ["The holes are so heavy that they may hop rather than move in bands, which the calculation assumes.", "The bands have a gap of 2.48 eV, against a gap of 2.65 eV without spin–orbit coupling.", "Within 0.3 eV of their top, the valence bands have maxima at a point near k = (0.27, 0.27, 1.5) (2 valleys) and at the zone-boundary point k = (0, 0, 1.5) (one valley, 0.29 eV lower). Here k is in the reciprocal axes of the conventional cell. Valleys with a barrier of under 15 meV between them count as one.", "The highest power factor is sought among the dopings of 10¹⁷ to 10²¹ per cm³ that give the coefficient the carriers' own sign, and leave the Fermi level within 0.5 eV of the gap. At 300, 600 and 900 K it is still rising at one of those limits."]}, "run_times": {"this_property": ["r²SCAN+SOC single point with band energies, 2 runs (13 atoms, 4×4×4 k-mesh): 15 s (bands at 28 k-points) and 26 s (bands at 138 k-points) on 16 vCPUs (Intel Xeon).", "BoltzTraP2, band interpolation and Boltzmann transport (13 atoms, 11 bands, 126 irreducible k-points): 5 s on 4 vCPUs (Intel Xeon).", "BoltzTraP2, band interpolation and search for valleys (13 atoms, 11 bands, 126 irreducible k-points): 2 s on 4 vCPUs (Intel Xeon).", "Together these used 11 vCPU-minutes."]}}